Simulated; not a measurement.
{"property": "core-level binding energies and their shifts (XPS)", "surface": "α-cristobalite SiO₂(101) with 4.9 single silanols per nm²", "species": "InCl3 (indium trichloride), adsorbed whole. Its In is bonded to 1 O of the surface. It accepts 2 hydrogen bonds.", "structure_from": "r²SCAN+rVV10 in our DFT code relaxed it, after a search with a learned potential. It's the lowest structure found in which the adsorbate stays whole, and its reactions, which may lead lower, weren't searched for. In that functional it lies at -1.33 eV from the clean slab and the free adsorbate.", "series": ["Core levels after adsorption of compounds of In on α-cristobalite SiO₂(101) with 4.9 single silanols per nm², changing the ligands", "Core levels after adsorption of the compounds MCl3 on α-cristobalite SiO₂(101) with 4.9 single silanols per nm², changing the central atom M", "Core levels after adsorption of InCl3 on hydroxylated crystalline oxides, changing the oxide", "Core levels after adsorption of InCl3 on hydroxylated SiO₂, changing its form and face", "Core levels after adsorption of InCl3 on the metals, nitrides and oxides that meet in selective deposition, changing the surface"], "slab": "The slab was cut from the bulk crystal, with two sheets of tetrahedra. Its lowest layers are held at the bulk's places, and their cut bonds are capped with H. Its top was annealed with the learned potential PET-MAD-S 1.6, and r²SCAN+rVV10 then chose among several forms. Here its cell has 64 O, 32 Si, 16 H, In and 3 Cl in all, on 1.63 nm², which makes 0.61 of the added species per nm².", "definition": "A binding energy is the energy that takes one electron out of that atom's core shell, with the other electrons relaxed and the nuclei held, as in the main line of an X-ray photoelectron spectrum (XPS). It counts from the clean face's vacuum level, with the substrate's own lines held where they are on the clean face, as spectra are aligned in practice. A measured spectrum counts from the sample's Fermi level, and so lies several eV lower, so it's the distances between the lines here, the substrate's included, that compare with one. A shift is this line less the other, so that a positive one is a higher binding energy. Its initial-state part is the change in the depth of the shell's Kohn–Sham level without a hole, and its final-state part is the rest, which is negative where the hole is better screened. Satellites, multiplets and vibrations are left out.", "method": "Plane-wave PAW DFT in VASP 6.6.1, in r²SCAN, HSE06 and PBEsol, all on that one structure, with a cutoff of 450 eV, real-space projectors, Gaussian smearing of 0.05 eV, the Γ point, and the Coulomb kernel cut off across the vacuum. The PAW files are O, Si_GW, H, In_d and Cl_GW. Each energy is the difference of two self-consistent total energies, with and without the hole (ΔSCF). The hole is spherical and has no spin, and the rest of the core is frozen. The runs have no spin. The electron leaves the slab. Our own classical correction turns the thin slab, with a hole in every cell, into a thick solid with one hole. It treats the hole as a charge in a layered dielectric (after Komsa and Pasquarello, Phys. Rev. Lett. 110, 095505, 2013), whose permittivity is the slab's own answer to a field in r²SCAN. With a hole the bands' fillings are held, with few or no empty bands, so VASP's warnings of too few bands and of their order are expected. The energy is minimised until a step gains under 3 meV, or for at most 16 steps (twice, if those still gain over 30), in PBEsol from the ground state's orbitals, and then in each other functional from the last one's. That aims at the state which grows out of the ground state, though where the hole pulls an empty level down, electrons can drift into it. Charges are Bader's, from critic2, and count the hole's own. They're only a rough guide to a shift, since a hole makes its atom's basin swell, and the border between two atoms of one element moves easily. So a species' gain of Bader electrons overstates what the hole draws from the slab, most of all where its atom is bonded to the surface. A bond here is a distance within about 0.4 Å of the sum of two covalent radii.", "scale": "The calculation gives only differences, so each functional is made to match one measured line of each element, which no shift depends on: In 3d5/2 at 443.9 eV from the Fermi level in indium (as given by the X-Ray Data Booklet), with HSE06 made to match r²SCAN on InMe3 gas instead; Cl 2p3/2 at 207.39 eV in HCl gas (as given by Beach, 1985); O 1s at 539.9 eV in H2O gas (as given by Ozaki et al., 2016); Si 2p3/2 at 107.1 eV in SiH4 gas (our estimate from the 107.3 eV that Ozaki et al., 2016 give for Si 2p, which we take for the doublet's centre). ", "known_errors": "Our lab check was on OH, water and small molecules on oxides, half of them on TiO₂. r²SCAN missed 14 measured shifts between two lines of one element in one sample by 0.30 eV on average, or 11% of their mean size (HSE06 by 0.31 eV and PBEsol by 0.29 eV), and by 1.1 at most, and had the right sign in 14 of the 14 of 0.2 eV or more. It missed 4 distances between lines of unlike elements by 0.34 eV on average, or 0.16% (HSE06 by 0.26 eV and PBEsol by 0.53 eV), and by 0.5 at most. That met our own marks. It had no case like this one, with such a species on this sort of substrate, so these values' errors may be larger. The scale of In is set in a metallic crystal, and carries over to other materials less well. On such scales r²SCAN's binding energies of gases were off from measurements by -0.1 to +0.1 eV for Sn, -1.2 to -0.3 eV for Ti, -1.1 to -0.3 eV for Cr, +0.3 to +0.4 eV for Fe and +0.2 to +0.9 eV for Co (at most 0.3%), and no other element was tested. A distance between such a line and another element's has that error too, and shifts between like compounds should be surer. On the molecules by which we chose the PAW files, r²SCAN's shifts differed on average from those of all-electron PySCF, whose whole core relaxes, by 0.04 eV for In (2%; 3 molecules; 0.08 eV in the final-state part alone), 0.09 eV for Cl (3%; 7 molecules; 0.03 eV in the final-state part alone), 0.03 eV for O (2%; 8 molecules; 0.05 eV in the final-state part alone) and 0.18 eV for Si (7%; 6 molecules; 0.11 eV in the final-state part alone). In tests on a few insulators and semiconductors, a line moved by 0.03 eV on average and 0.16 at most with the holes twice as far apart, at the same coverage (21 holes, in PBEsol); by 0.03 eV on average and 0.10 at most with a thicker slab (9 holes, in PBEsol); by 0.01 eV on average and 0.08 at most with a finer k-mesh (15 holes, in PBEsol); by 0.03 eV on average and 0.13 at most with a cutoff of 600 eV and exact projectors (9 holes, in r²SCAN). Between our thin slabs of one compound, the distance of the substrate's own lines from each other varies by up to about 0.4 eV (0.7 in SrTiO₃). No shift of a surface species from a free molecule was checked against measurements, and such a one also has the error of the face's vacuum level. The lines are for this coverage, and include the field of the species in the other cells. In three PBEsol tests outside metals, a quarter of the coverage moved a line by 0.14 to 0.37 eV, or 14 to 27% of the species' change to the vacuum level. A line also depends on its structure: bonds 0.02 Å shorter moved one molecule's Hf 4f by 0.22 eV.", "substrate": {"about": "Its own lines are of a hole on one atom near the clean slab's middle, which is only 4 Å under its outermost atoms, moved by their initial-state shifts to the mean of that element's atoms there.", "binding_energy_eV": {"Si 2p3/2": {"r²SCAN": 108.64, "HSE06": 108.69, "PBEsol": 108.4}, "O 1s": {"r²SCAN": 537.97, "HSE06": 537.95, "PBEsol": 537.94}}, "electronic_permittivity_in_the_slab's_middle_in_r²SCAN": 2.2, "change_of_the_vacuum_level_from_the_clean_face's_in_r²SCAN_eV": 0.38}, "lines": [{"line": "In 3d5/2", "atom": "In1", "which_is": "In in InCl3, bonded to 3 Cl, and to O of the surface", "atoms_like_it_with_itself": 1, "bond_lengths_ang": {"Cl": [2.31, 2.34, 2.35], "surface O": [2.21]}, "height_over_the_clean_face's_outermost_heavy_atom_ang": 2.0, "binding_energy_eV": {"r²SCAN": 451.85, "HSE06": 451.89, "PBEsol": 451.69}, "shifts": [{"from": "free InCl3's In bonded to 3 Cl", "eV": {"r²SCAN": -1.45, "HSE06": -1.45, "PBEsol": -1.46}, "initial-state_part_in_r²SCAN_eV": -0.79, "final-state_part_in_r²SCAN_eV": -0.66}], "in_r²SCAN": {"bader_charge_without_and_with_the_hole_e": [1.69, 2.08], "species'_gain_of_bader_electrons_with_the_hole": 0.11, "correction_for_the_hole's_images_already_included_eV": 2.28}}, {"line": "Cl 2p3/2", "atom": "Cl2", "which_is": "Cl in InCl3, bonded to In", "atoms_like_it_with_itself": 3, "bond_lengths_ang": {"In": [2.35]}, "hydrogen_bonds": ["accepted from O, 2.25 Å from the H"], "height_over_the_clean_face's_outermost_heavy_atom_ang": 2.3, "binding_energy_eV": {"r²SCAN": 204.89, "HSE06": 204.89, "PBEsol": 204.91}, "shifts": [{"from": "free InCl3's Cl bonded to In", "eV": {"r²SCAN": -1.03, "HSE06": -1.03, "PBEsol": -1.05}, "initial-state_part_in_r²SCAN_eV": -0.44, "final-state_part_in_r²SCAN_eV": -0.59}], "in_r²SCAN": {"bader_charge_without_and_with_the_hole_e": [-0.58, 0.11], "species'_gain_of_bader_electrons_with_the_hole": 0.09, "range_of_the_like_atoms'_initial-state_shifts_from_this_one_eV": [-0.32, 0.03], "correction_for_the_hole's_images_already_included_eV": 2.29}}, {"line": "O 1s", "atom": "O3", "which_is": "surface O bonded to H and Si, and to In of the species", "atoms_like_it_with_itself": 1, "bond_lengths_ang": {"H": [0.98], "Si": [1.68], "species In": [2.21]}, "hydrogen_bonds": ["donated to O, 2.05 Å from the H"], "height_over_the_clean_face's_outermost_heavy_atom_ang": -0.1, "binding_energy_eV": {"r²SCAN": 539.44, "HSE06": 539.44, "PBEsol": 539.31}, "shifts": [{"from": "the substrate's own line", "eV": {"r²SCAN": 1.47, "HSE06": 1.49, "PBEsol": 1.37}, "initial-state_part_in_r²SCAN_eV": 1.45, "final-state_part_in_r²SCAN_eV": 0.02}], "in_r²SCAN": {"bader_charge_without_and_with_the_hole_e": [-1.48, -0.93], "correction_for_the_hole's_images_already_included_eV": 2.09}}], "agreement_of_the_functionals": {"shifts_whose_sign_they_agree_on": 3, "shifts_whose_sign_they_disagree_on": 0, "their_mean_span": "0.05 eV, or 4% of the shifts' mean size"}, "clean_face's_top_atoms'_binding_energies_in_r²SCAN_eV": ["O bonded to H and Si, 0.3 Å deep: 538.52", "O bonded to 2 Si, 1.3 Å deep: 538.13", "O bonded to 2 Si, 1.9 Å deep: 538.04", "O bonded to 2 Si, 2.9 Å deep: 537.98"], "structure": {"about": "In Å, with z along the outward normal. The atoms with lines are numbered, and the rest of the species and the slab's nearest atoms follow.", "cell_ang": [[12.857, 0.0, 0.0], [-2.052, 12.692, 0.0], [0.0, 0.0, 22.0]], "atoms": ["In1 0.00 0.00 0.00", "Cl2 -1.73 -1.56 0.31", "O3 0.55 -0.53 -2.08", "Cl 1.98 -0.42 1.11", "Cl -0.62 2.22 -0.42", "H 0.58 -1.51 -2.20", "Si 0.71 0.35 -3.49", "H -2.85 -0.99 -1.56", "H -2.70 2.52 -1.43", "O 0.89 -0.78 -4.63", "O -0.63 1.17 -3.77", "O 1.97 1.34 -3.35", "O 0.81 -3.53 -2.42", "O -3.04 -0.50 -2.37", "O -3.40 2.97 -1.93", "H 1.67 -3.64 -2.00", "O 3.07 -1.94 -3.79", "Si 1.94 -1.97 -4.94"]}, "run_times": ["the ground state of a slab in VASP, in PBEsol and then r²SCAN and then HSE06, with its answer to a field (116 atoms): 1,225 s on 16 vCPUs (AMD EPYC).", "a core hole of a slab in VASP, in PBEsol and then r²SCAN and then HSE06, 3 runs (116 atoms): 740 to 984 s each on 16 vCPUs (AMD EPYC)."]}